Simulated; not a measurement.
{"series": "On oxides, a metal atom takes 2 Me₂amd", "what_changes": "the surface", "about": "These values are gathered from the members' own records, and the series may have further members that aren't given here. A pair of members is compared in the methods that have both. The methods disagree on it if two put it in opposite orders, each by more than any stated margin, and it's otherwise too close to tell if one is within that margin. Signs are counted likewise. A percentage is null where the mean size is within the margin. Agreement between methods doesn't show that they're right.", "quantities": [{"quantity": "the energy to take up the last ligand from its acid, in eV", "methods_and_checks": ["A model of a step in thermal atomic layer etching. Materials and reagents are varied systematically, so this pair needn't be a known or workable etch. Each value is the energy of its equation's right side less the left, so a large positive one is a very unfavourable step. What isn't in square brackets is a gas. Each gas is the one written molecule, though some would condense or form dimers, as those of Al and Ga do strongly. Plane-wave PAW DFT, with no zero-point terms. Learned potentials proposed the structures, r²SCAN+rVV10 converged them, and any other method is a single point on those. RPBE has no dispersion term, so can put a state that dispersion binds, as it does a large adsorbed molecule, far too high. This sort missed our check against whether acetylacetone etches oxide powders continuously, a little or not at all, which tests only an order. Over 9 cases, the energy of an atom's whole removal from one flat face in r²SCAN+rVV10 put 7 of 20 like pairs (35%) in the measured order, where the mark was 75% and chance gives 50%. So these energies alone don't tell which oxides an acid etches. No other acid was tested. Split afterwards, 4 of 6 pairs of one valence were right, but only 3 of the other 14. The likely reason is that these energies lack the entropy of the gas that is used up, and so favour a metal that takes more ligands. With two or more ligands on the atom, one search alone can miss a far lower form. "], "members": [{"member": "amorphous SiO₂ with 1.4 free OH per nm²", "note": "[Si with 1 Me₂amd, 1 H] + H(Me₂amd) → [Si with 2 Me₂amd, 2 H]. With 2 Me₂amd, 1 of the surface's own O has changed site. That state's energy includes this, on which the methods can differ much. With 2 Me₂amd, the Si atom has moved 2.8 Å from its site, and is already partly removed. Me₂amd is N,N'-dimethylacetamidinate. By a learned potential, the surface with 2 Me₂amd on its Si atom and 2 H on its O atoms is metastable by about 0.2 eV. The reacting Si is in a strained three-membered ring, so it's probably more reactive than most of a silica surface. The whole face can rebuild to a lower form. Its own record lists a doubt.", "r²SCAN+rVV10": -0.95, "HSE06-D3(BJ)": -0.96, "rev-vdW-DF2": -1.0, "RPBE": -0.75, "ωB97M-V": -1.0}, {"member": "bare CaO(100)", "note": "[Ca with 1 Me₂amd, 1 H] + H(Me₂amd) → [Ca with 2 Me₂amd, 2 H]. Me₂amd is N,N'-dimethylacetamidinate. By a learned potential, the surface with 2 Me₂amd on its Ca atom and 2 H on its O atoms is metastable by about 0.3 eV.", "r²SCAN+rVV10": -1.24, "HSE06-D3(BJ)": -1.31, "rev-vdW-DF2": -1.03, "RPBE": 0.22, "ωB97M-V": -1.21}, {"member": "bare CoO(100)", "note": "[Co with 1 Me₂amd, 1 H] + H(Me₂amd) → [Co with 2 Me₂amd, 2 H]. With 2 Me₂amd, a form with a ligand on a neighbouring atom may lie lower. Me₂amd is N,N'-dimethylacetamidinate. HSE06-D3(BJ) and rev-vdW-DF2 are less sure here. Its own record lists a doubt.", "r²SCAN+rVV10": -1.55, "HSE06-D3(BJ)": -1.1, "rev-vdW-DF2": -1.97, "RPBE": -0.32}, {"member": "bare CuO(111)", "note": "[Cu with 1 Me₂amd, 1 H] + H(Me₂amd) → [Cu with 2 Me₂amd, 2 H]. Me₂amd is N,N'-dimethylacetamidinate. By a learned potential, the surface with 2 Me₂amd on its Cu atom and 2 H on its O atoms is metastable by about 1.2 eV. RPBE and rev-vdW-DF2 are less sure here. Its own record lists a doubt.", "r²SCAN+rVV10": -0.74, "HSE06-D3(BJ)": -0.64, "rev-vdW-DF2": -0.49, "RPBE": 1.03}, {"member": "bare MgO(100)", "note": "[Mg with 1 Me₂amd, 1 H] + H(Me₂amd) → [Mg with 2 Me₂amd, 2 H]. With 2 Me₂amd, the Mg atom has moved 2.9 Å from its site, and is already partly removed. Me₂amd is N,N'-dimethylacetamidinate. By a learned potential, the surface with 2 Me₂amd on its Mg atom and 2 H on its O atoms is metastable by about 1.2 eV.", "r²SCAN+rVV10": -0.28, "HSE06-D3(BJ)": -0.32, "rev-vdW-DF2": -0.12, "RPBE": 0.94, "ωB97M-V": -0.34}, {"member": "bare NiO(100)", "note": "[Ni with 1 Me₂amd, 1 H] + H(Me₂amd) → [Ni with 2 Me₂amd, 2 H]. With 2 Me₂amd, a form with a ligand on a neighbouring atom may lie lower. Me₂amd is N,N'-dimethylacetamidinate. HSE06-D3(BJ) is less sure here. Its own record lists a doubt.", "r²SCAN+rVV10": -1.11, "HSE06-D3(BJ)": -0.8, "rev-vdW-DF2": -1.27, "RPBE": 0.36, "ωB97M-V": -0.72}, {"member": "bare amorphous Al₂O₃", "note": "[Al with 1 Me₂amd, 1 H] + H(Me₂amd) → [Al with 2 Me₂amd, 2 H]. With 2 Me₂amd, 1 proton lies under the surface, and no way there was calculated. So that state's energy isn't that of binding on top. With 2 Me₂amd, 1 of the surface's own O has changed site. That state's energy includes this, on which the methods can differ much. Me₂amd is N,N'-dimethylacetamidinate. Its own record lists a doubt.", "r²SCAN+rVV10": -1.81, "HSE06-D3(BJ)": -1.8, "rev-vdW-DF2": -1.46, "ωB97M-V": -1.9}, {"member": "bare amorphous HfO₂", "note": "[Hf with 1 Me₂amd, 1 H] + H(Me₂amd) → [Hf with 2 Me₂amd, 2 H]. With 2 Me₂amd, 1 of the surface's own O has changed site. That state's energy includes this, on which the methods can differ much. Me₂amd is N,N'-dimethylacetamidinate. By a learned potential, the surface with 2 Me₂amd on its Hf atom and 2 H on its O atoms is metastable by about 0.9 eV. Its own record lists a doubt.", "r²SCAN+rVV10": -0.48, "rev-vdW-DF2": -0.23, "RPBE": 1.34, "ωB97M-V": -0.52}, {"member": "bare anatase TiO₂(101)", "note": "No reliable value was found."}, {"member": "bare bixbyite In₂O₃(111)", "note": "[In with 1 Me₂amd, 1 H] + H(Me₂amd) → [In with 2 Me₂amd, 2 H]. Me₂amd is N,N'-dimethylacetamidinate. By a learned potential, the surface with 2 Me₂amd on its In atom and 2 H on its O atoms is metastable by about 0.7 eV.", "r²SCAN+rVV10": -0.76, "HSE06-D3(BJ)": -0.69, "RPBE": 0.78}, {"member": "bare bixbyite Sc₂O₃(111)", "note": "[Sc with 1 Me₂amd, 1 H] + H(Me₂amd) → [Sc with 2 Me₂amd, 2 H]. Me₂amd is N,N'-dimethylacetamidinate. By a learned potential, the surface with 2 Me₂amd on its Sc atom and 2 H on its O atoms is metastable by about 1.9 eV.", "r²SCAN+rVV10": -0.65, "HSE06-D3(BJ)": -0.69, "rev-vdW-DF2": -0.38, "RPBE": 1.04, "ωB97M-V": -0.69}, {"member": "bare monoclinic HfO₂(-111)", "note": "[Hf with 1 Me₂amd, 1 H] + H(Me₂amd) → [Hf with 2 Me₂amd, 2 H]. With 2 Me₂amd, 1 of the surface's own O has changed site. That state's energy includes this, on which the methods can differ much. Me₂amd is N,N'-dimethylacetamidinate. By a learned potential, the surface with 2 Me₂amd on its Hf atom and 2 H on its O atoms is metastable by about 0.6 eV.", "r²SCAN+rVV10": -1.56, "HSE06-D3(BJ)": -1.6, "rev-vdW-DF2": -1.24, "RPBE": 0.67, "ωB97M-V": -1.7}, {"member": "bare monoclinic ZrO₂(-111)", "note": "[Zr with 1 Me₂amd, 1 H] + H(Me₂amd) → [Zr with 2 Me₂amd, 2 H]. With 2 Me₂amd, 1 of the surface's own O has changed site. That state's energy includes this, on which the methods can differ much. Me₂amd is N,N'-dimethylacetamidinate. By a learned potential, the surface with 2 Me₂amd on its Zr atom and 2 H on its O atoms is metastable by about 0.7 eV.", "r²SCAN+rVV10": -1.42, "HSE06-D3(BJ)": -1.59, "rev-vdW-DF2": -1.17, "RPBE": 0.6, "ωB97M-V": -1.56}, {"member": "bare rutile SnO₂(110)", "note": "[Sn with 1 Me₂amd, 1 H] + H(Me₂amd) → [Sn with 2 Me₂amd, 2 H]. Me₂amd is N,N'-dimethylacetamidinate. By a learned potential, the surface with 2 Me₂amd on its Sn atom and 2 H on its O atoms is metastable by about 2.2 eV. Its own record lists a doubt.", "r²SCAN+rVV10": -0.64, "HSE06-D3(BJ)": -0.48, "rev-vdW-DF2": -0.38, "RPBE": 1.4}, {"member": "bare rutile TiO₂(110)", "note": "[Ti with 1 Me₂amd, 1 H] + H(Me₂amd) → [Ti with 2 Me₂amd, 2 H]. Me₂amd is N,N'-dimethylacetamidinate. By a learned potential, the surface with 2 Me₂amd on its Ti atom and 2 H on its O atoms is metastable by about 1.7 eV. Its own record lists a doubt.", "r²SCAN+rVV10": -0.33, "HSE06-D3(BJ)": -0.21, "rev-vdW-DF2": -0.14, "RPBE": 1.71, "ωB97M-V": -0.4}, {"member": "bare wurtzite ZnO(10-10)", "note": "[Zn with 1 Me₂amd, 1 H] + H(Me₂amd) → [Zn with 2 Me₂amd, 2 H]. With 2 Me₂amd, the Zn atom has moved 4.1 Å from its site, and is already partly removed. Me₂amd is N,N'-dimethylacetamidinate. By a learned potential, the surface with 2 Me₂amd on its Zn atom and 2 H on its O atoms is metastable by about 0.5 eV. Its own record lists a doubt.", "r²SCAN+rVV10": -1.66, "HSE06-D3(BJ)": -1.65, "rev-vdW-DF2": -1.45, "RPBE": -0.45}, {"member": "bare α-Al₂O₃(0001)", "note": "[Al with 1 Me₂amd, 1 H] + H(Me₂amd) → [Al with 2 Me₂amd, 2 H]. With 2 Me₂amd, the Al atom has moved 2.8 Å from its site. Me₂amd is N,N'-dimethylacetamidinate. By a learned potential, the surface with 1 Me₂amd on its Al atom and 1 H on its O atoms is metastable by about 0.2 eV.", "r²SCAN+rVV10": -2.84, "HSE06-D3(BJ)": -2.96, "rev-vdW-DF2": -2.62, "RPBE": -1.21, "ωB97M-V": -2.96}, {"member": "bare β-Ga₂O₃(010)", "note": "[Ga with 1 Me₂amd, 1 H] + H(Me₂amd) → [Ga with 2 Me₂amd, 2 H]. With 1 Me₂amd, 1 of the surface's own O has changed site. That state's energy includes this, on which the methods can differ much. With 2 Me₂amd, 1 of the surface's own O has changed site. That state's energy includes this, on which the methods can differ much. With 2 Me₂amd, the Ga atom has moved 3.6 Å from its site, and is already partly removed. Me₂amd is N,N'-dimethylacetamidinate. The whole face can rebuild to a lower form.", "r²SCAN+rVV10": -2.12, "HSE06-D3(BJ)": -2.1, "rev-vdW-DF2": -1.91, "RPBE": -0.75, "ωB97M-V": -2.23}]}, {"quantity": "the energy for the atom to leave with its ligands, in eV", "methods_and_checks": ["A model of a step in thermal atomic layer etching. Materials and reagents are varied systematically, so this pair needn't be a known or workable etch. Each value is the energy of its equation's right side less the left, so a large positive one is a very unfavourable step. What isn't in square brackets is a gas. Each gas is the one written molecule, though some would condense or form dimers, as those of Al and Ga do strongly. Plane-wave PAW DFT, with no zero-point terms. Learned potentials proposed the structures, r²SCAN+rVV10 converged them, and any other method is a single point on those. RPBE has no dispersion term, so can put a state that dispersion binds, as it does a large adsorbed molecule, far too high. This sort missed our check against whether acetylacetone etches oxide powders continuously, a little or not at all, which tests only an order. Over 9 cases, the energy of an atom's whole removal from one flat face in r²SCAN+rVV10 put 7 of 20 like pairs (35%) in the measured order, where the mark was 75% and chance gives 50%. So these energies alone don't tell which oxides an acid etches. No other acid was tested. Split afterwards, 4 of 6 pairs of one valence were right, but only 3 of the other 14. The likely reason is that these energies lack the entropy of the gas that is used up, and so favour a metal that takes more ligands. With two or more ligands on the atom, one search alone can miss a far lower form. "], "members": [{"member": "bare CaO(100)", "note": "[Ca with 2 Me₂amd, 2 H] → [vacancy, 2 H] + Ca(Me₂amd)₂. By a learned potential, the surface with 2 Me₂amd on its Ca atom and 2 H on its O atoms is metastable by about 0.3 eV.", "r²SCAN+rVV10": 3.88, "HSE06-D3(BJ)": 4.35, "rev-vdW-DF2": 3.44, "RPBE": 1.11, "ωB97M-V": 3.92}, {"member": "bare CoO(100)", "note": "[Co with 2 Me₂amd, 2 H] → [vacancy, 2 H] + Co(Me₂amd)₂. With 2 Me₂amd, a form with a ligand on a neighbouring atom may lie lower. In r²SCAN+rVV10 another spin of Co(Me₂amd)₂ lies within 0.3 eV, which the other methods didn't calculate and may prefer. The Co ion's spin changes, on which methods differ much. HSE06-D3(BJ) and rev-vdW-DF2 are less sure here. Its own record lists a doubt.", "r²SCAN+rVV10": 3.67, "HSE06-D3(BJ)": 3.6, "rev-vdW-DF2": 2.93, "RPBE": 0.29}, {"member": "bare CuO(111)", "note": "[Cu with 2 Me₂amd, 2 H] → [vacancy, 2 H] + Cu(Me₂amd)₂. By a learned potential, the surface with 2 Me₂amd on its Cu atom and 2 H on its O atoms is metastable by about 1.2 eV. RPBE and rev-vdW-DF2 are less sure here. Its own record lists a doubt.", "r²SCAN+rVV10": 3.38, "HSE06-D3(BJ)": 3.0, "rev-vdW-DF2": 2.87, "RPBE": 0.06}, {"member": "bare MgO(100)", "note": "[Mg with 2 Me₂amd, 2 H] → [vacancy, 2 H] + Mg(Me₂amd)₂. With 2 Me₂amd, the Mg atom has moved 2.9 Å from its site, and is already partly removed. By a learned potential, the surface with 2 Me₂amd on its Mg atom and 2 H on its O atoms is metastable by about 1.2 eV.", "r²SCAN+rVV10": 2.85, "HSE06-D3(BJ)": 3.3, "rev-vdW-DF2": 2.4, "RPBE": 0.38, "ωB97M-V": 2.94}, {"member": "bare NiO(100)", "note": "[Ni with 2 Me₂amd, 2 H] → [vacancy, 2 H] + Ni(Me₂amd)₂. With 2 Me₂amd, a form with a ligand on a neighbouring atom may lie lower. The Ni ion's spin changes, on which methods differ much. HSE06-D3(BJ) is less sure here. Its own record lists a doubt.", "r²SCAN+rVV10": 3.49, "HSE06-D3(BJ)": 3.36, "rev-vdW-DF2": 2.58, "RPBE": -0.11, "ωB97M-V": 3.3}, {"member": "bare wurtzite ZnO(10-10)", "note": "[Zn with 2 Me₂amd, 2 H] → [vacancy, 2 H] + Zn(Me₂amd)₂. With 2 Me₂amd, the Zn atom has moved 4.1 Å from its site, and is already partly removed. By a learned potential, the surface with 2 Me₂amd on its Zn atom and 2 H on its O atoms is metastable by about 0.5 eV. Its own record lists a doubt.", "r²SCAN+rVV10": 4.2, "HSE06-D3(BJ)": 4.15, "rev-vdW-DF2": 3.62, "RPBE": 1.45, "ωB97M-V": 4.27}], "agreement": {"margin": 0.03, "all methods but RPBE": {"on_each_member's_sign": {"agree": 6, "disagree": 0}, "on_each_pair's_order": {"agree": 12, "disagree": 3}}, "all methods": {"on_each_member's_sign": {"agree": 5, "disagree": 1}, "on_each_pair's_order": {"agree": 10, "disagree": 5}}, "HSE06-D3(BJ) against r²SCAN+rVV10": {"on_each_member's_sign": {"agree": 6, "disagree": 0}, "on_each_pair's_order": {"agree": 13, "disagree": 2}, "mean_difference": 0.0483, "mean_absolute_difference_as_percent_of_the_mean_size": 7.2, "mean_absolute_difference_in_changes_between_members_as_percent_of_their_mean_size": 71.3}, "rev-vdW-DF2 against r²SCAN+rVV10": {"on_each_member's_sign": {"agree": 6, "disagree": 0}, "on_each_pair's_order": {"agree": 14, "disagree": 1}, "mean_difference": -0.605, "mean_absolute_difference_as_percent_of_the_mean_size": 16.9, "mean_absolute_difference_in_changes_between_members_as_percent_of_their_mean_size": 39.0}, "ωB97M-V against r²SCAN+rVV10": {"on_each_member's_sign": {"agree": 4, "disagree": 0}, "on_each_pair's_order": {"agree": 6, "disagree": 0}, "mean_difference": 0.0025, "mean_absolute_difference_as_percent_of_the_mean_size": 2.7, "mean_absolute_difference_in_changes_between_members_as_percent_of_their_mean_size": 19.6}, "RPBE against r²SCAN+rVV10": {"on_each_member's_sign": {"agree": 5, "disagree": 1}, "on_each_pair's_order": {"agree": 11, "disagree": 4}, "mean_difference": -3.05, "mean_absolute_difference_as_percent_of_the_mean_size": 85.2, "mean_absolute_difference_in_changes_between_members_as_percent_of_their_mean_size": 96.0}}}, {"quantity": "the energy of the whole removal from this site, in eV", "methods_and_checks": ["A model of a step in thermal atomic layer etching. Materials and reagents are varied systematically, so this pair needn't be a known or workable etch. Each value is the energy of its equation's right side less the left, so a large positive one is a very unfavourable step. What isn't in square brackets is a gas. Each gas is the one written molecule, though some would condense or form dimers, as those of Al and Ga do strongly. Plane-wave PAW DFT, with no zero-point terms. Learned potentials proposed the structures, r²SCAN+rVV10 converged them, and any other method is a single point on those. RPBE has no dispersion term, so can put a state that dispersion binds, as it does a large adsorbed molecule, far too high. This sort missed our check against whether acetylacetone etches oxide powders continuously, a little or not at all, which tests only an order. Over 9 cases, the energy of an atom's whole removal from one flat face in r²SCAN+rVV10 put 7 of 20 like pairs (35%) in the measured order, where the mark was 75% and chance gives 50%. So these energies alone don't tell which oxides an acid etches. No other acid was tested. Split afterwards, 4 of 6 pairs of one valence were right, but only 3 of the other 14. The likely reason is that these energies lack the entropy of the gas that is used up, and so favour a metal that takes more ligands. With two or more ligands on the atom, one search alone can miss a far lower form. "], "members": [{"member": "bare CaO(100)", "note": "[surface] + 2 H(Me₂amd) → [vacancy, 2 H] + Ca(Me₂amd)₂.", "r²SCAN+rVV10": 1.28, "HSE06-D3(BJ)": 1.46, "rev-vdW-DF2": 1.26, "RPBE": 0.97, "ωB97M-V": 1.37}, {"member": "bare CoO(100)", "note": "[surface] + 2 H(Me₂amd) → [vacancy, 2 H] + Co(Me₂amd)₂. In r²SCAN+rVV10 another spin of Co(Me₂amd)₂ lies within 0.3 eV, which the other methods didn't calculate and may prefer. The Co ion's spin changes, on which methods differ much. HSE06-D3(BJ) and rev-vdW-DF2 are less sure here. Its own record lists a doubt.", "r²SCAN+rVV10": 0.71, "HSE06-D3(BJ)": 1.24, "rev-vdW-DF2": -0.47, "RPBE": 0.01}, {"member": "bare CuO(111)", "note": "[surface] + 2 H(Me₂amd) → [vacancy, 2 H] + Cu(Me₂amd)₂. RPBE and rev-vdW-DF2 are less sure here. Its own record lists a doubt.", "r²SCAN+rVV10": 0.26, "HSE06-D3(BJ)": -0.01}, {"member": "bare MgO(100)", "note": "[surface] + 2 H(Me₂amd) → [vacancy, 2 H] + Mg(Me₂amd)₂.", "r²SCAN+rVV10": 1.64, "HSE06-D3(BJ)": 1.88, "rev-vdW-DF2": 1.59, "RPBE": 1.59, "ωB97M-V": 1.73}, {"member": "bare NiO(100)", "note": "[surface] + 2 H(Me₂amd) → [vacancy, 2 H] + Ni(Me₂amd)₂. The Ni ion's spin changes, on which methods differ much. HSE06-D3(BJ) is less sure here. Its own record lists a doubt.", "r²SCAN+rVV10": 1.0, "HSE06-D3(BJ)": 1.3, "rev-vdW-DF2": 0.1, "RPBE": 0.44, "ωB97M-V": 1.36}, {"member": "bare wurtzite ZnO(10-10)", "note": "[surface] + 2 H(Me₂amd) → [vacancy, 2 H] + Zn(Me₂amd)₂. Its own record lists a doubt.", "r²SCAN+rVV10": 0.13, "HSE06-D3(BJ)": 0.15, "rev-vdW-DF2": 0.04, "RPBE": -0.06, "ωB97M-V": 0.1}]}, {"quantity": "the energy of the whole removal from the bulk crystal, in eV", "methods_and_checks": ["A model of a step in thermal atomic layer etching. Materials and reagents are varied systematically, so this pair needn't be a known or workable etch. Each value is the energy of its equation's right side less the left, so a large positive one is a very unfavourable step. What isn't in square brackets is a gas. Each gas is the one written molecule, though some would condense or form dimers, as those of Al and Ga do strongly. Plane-wave PAW DFT, with no zero-point terms. Learned potentials proposed the structures, r²SCAN+rVV10 converged them, and any other method is a single point on those. RPBE has no dispersion term, so can put a state that dispersion binds, as it does a large adsorbed molecule, far too high. This sort missed our check against whether acetylacetone etches oxide powders continuously, a little or not at all, which tests only an order. Over 9 cases, the energy of an atom's whole removal from one flat face in r²SCAN+rVV10 put 7 of 20 like pairs (35%) in the measured order, where the mark was 75% and chance gives 50%. So these energies alone don't tell which oxides an acid etches. No other acid was tested. Split afterwards, 4 of 6 pairs of one valence were right, but only 3 of the other 14. The likely reason is that these energies lack the entropy of the gas that is used up, and so favour a metal that takes more ligands. With two or more ligands on the atom, one search alone can miss a far lower form. "], "members": [{"member": "bare CaO(100)", "note": "[Ca's share of the crystal] + 2 H(Me₂amd) → Ca(Me₂amd)₂ + H₂O. It doesn't depend on the face.", "r²SCAN+rVV10": 2.08, "HSE06-D3(BJ)": 2.18, "rev-vdW-DF2": 1.93, "RPBE": 1.34, "ωB97M-V": 2.08}, {"member": "bare CoO(100)", "note": "[Co's share of the crystal] + 2 H(Me₂amd) → Co(Me₂amd)₂ + H₂O. In r²SCAN+rVV10 another spin of Co(Me₂amd)₂ lies within 0.3 eV, which the other methods didn't calculate and may prefer. The Co ion's spin changes, on which methods differ much. It doesn't depend on the face. Its own record lists a doubt.", "r²SCAN+rVV10": 1.37, "HSE06-D3(BJ)": 1.53, "rev-vdW-DF2": 0.53, "RPBE": 0.21}, {"member": "bare CuO(111)", "note": "[Cu's share of the crystal] + 2 H(Me₂amd) → Cu(Me₂amd)₂ + H₂O. It doesn't depend on the face. Its own record lists a doubt.", "r²SCAN+rVV10": 1.25, "HSE06-D3(BJ)": 1.08, "rev-vdW-DF2": 1.07, "RPBE": 0.57}, {"member": "bare MgO(100)", "note": "[Mg's share of the crystal] + 2 H(Me₂amd) → Mg(Me₂amd)₂ + H₂O. It doesn't depend on the face.", "r²SCAN+rVV10": 2.09, "HSE06-D3(BJ)": 2.25, "rev-vdW-DF2": 1.85, "RPBE": 1.37, "ωB97M-V": 2.12}, {"member": "bare NiO(100)", "note": "[Ni's share of the crystal] + 2 H(Me₂amd) → Ni(Me₂amd)₂ + H₂O. The Ni ion's spin changes, on which methods differ much. It doesn't depend on the face. Its own record lists a doubt.", "r²SCAN+rVV10": 1.42, "HSE06-D3(BJ)": 1.5, "rev-vdW-DF2": 0.43, "RPBE": 0.14, "ωB97M-V": 1.61}, {"member": "bare wurtzite ZnO(10-10)", "note": "[Zn's share of the crystal] + 2 H(Me₂amd) → Zn(Me₂amd)₂ + H₂O. It doesn't depend on the face. Its own record lists a doubt.", "r²SCAN+rVV10": 1.37, "HSE06-D3(BJ)": 1.3, "rev-vdW-DF2": 1.14, "RPBE": 0.7, "ωB97M-V": 1.36}], "agreement": {"margin": 0.03, "all methods but RPBE": {"on_each_member's_sign": {"agree": 6, "disagree": 0}, "on_each_pair's_order": {"agree": 9, "disagree": 6}}, "all methods": {"on_each_member's_sign": {"agree": 6, "disagree": 0}, "on_each_pair's_order": {"agree": 9, "disagree": 6}}, "HSE06-D3(BJ) against r²SCAN+rVV10": {"on_each_member's_sign": {"agree": 6, "disagree": 0}, "on_each_pair's_order": {"agree": 12, "disagree": 0, "too_close_to_tell": 3}, "mean_difference": 0.0433, "mean_absolute_difference_as_percent_of_the_mean_size": 7.7, "mean_absolute_difference_in_changes_between_members_as_percent_of_their_mean_size": 37.0}, "rev-vdW-DF2 against r²SCAN+rVV10": {"on_each_member's_sign": {"agree": 6, "disagree": 0}, "on_each_pair's_order": {"agree": 9, "disagree": 4, "too_close_to_tell": 2}, "mean_difference": -0.438, "mean_absolute_difference_as_percent_of_the_mean_size": 27.5, "mean_absolute_difference_in_changes_between_members_as_percent_of_their_mean_size": 97.0}, "ωB97M-V against r²SCAN+rVV10": {"on_each_member's_sign": {"agree": 4, "disagree": 0}, "on_each_pair's_order": {"agree": 5, "disagree": 0, "too_close_to_tell": 1}, "mean_difference": 0.0525, "mean_absolute_difference_as_percent_of_the_mean_size": 3.3, "mean_absolute_difference_in_changes_between_members_as_percent_of_their_mean_size": 22.3}, "RPBE against r²SCAN+rVV10": {"on_each_member's_sign": {"agree": 6, "disagree": 0}, "on_each_pair's_order": {"agree": 9, "disagree": 4, "too_close_to_tell": 2}, "mean_difference": -0.875, "mean_absolute_difference_as_percent_of_the_mean_size": 54.8, "mean_absolute_difference_in_changes_between_members_as_percent_of_their_mean_size": 70.7}}}]}